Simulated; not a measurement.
{"formula": "Y3Pt3Ga8", "space_group": "C2/m", "property": "electric field gradients and quadrupole couplings", "method": {"name": "r²SCAN", "program": "dft", "known_error": "These runs use's own PAW data, which differ from the ground state's."}, "notes": ["The gradients are for atoms at rest. Vzz is the tensor's principal value of largest size. A coupling is the size of eQVzz/h, for the isotope's tabulated quadrupole moment Q (Stone, IAEA, INDC(NDS)-0833, 2021). A site's number counts its element's sites in the structure's order.", "Spin–orbit coupling is left out, which can move the gradients at and beside Pt. In our tests it moved some heavy elements' by next to nothing, and Bi's in Bi₂Se₃ by over half."], "caution": "Some of these results are doubtful; see the notes after them.", "values": {"sites": {"Y1": {"Vzz_1e21_V_per_m2": 8.0, "asymmetry": 0.65}, "Y2": {"Vzz_1e21_V_per_m2": 3.53, "asymmetry": 0.34}, "Pt1": {"Vzz_1e21_V_per_m2": -4.11, "asymmetry": 0.98}, "Pt2": {"Vzz_1e21_V_per_m2": 14.2, "asymmetry": 0.04, "Vzz_axis": "towards a neighbouring Ga"}, "Ga1": {"Vzz_1e21_V_per_m2": -6.21, "asymmetry": 0.12, "isotope": "69Ga", "quadrupole_coupling_size_MHz": 25.7, "highest_NQR_line_MHz": 12.9}, "Ga2": {"Vzz_1e21_V_per_m2": 7.71, "asymmetry": 0.19, "isotope": "69Ga", "quadrupole_coupling_size_MHz": 31.9, "highest_NQR_line_MHz": 16.0}, "Ga3": {"Vzz_1e21_V_per_m2": -3.27, "asymmetry": 0.63, "isotope": "69Ga", "quadrupole_coupling_size_MHz": 13.5, "highest_NQR_line_MHz": 7.2}, "Ga4": {"Vzz_1e21_V_per_m2": -5.43, "asymmetry": 0.24, "isotope": "69Ga", "quadrupole_coupling_size_MHz": 22.4, "highest_NQR_line_MHz": 11.3}}}, "structure": {"cell": {"a": 15.609, "b": 4.301, "c": 9.269, "beta": 125.71}, "sites": [["Y", "2a", 0, 0, 0], ["Y", "4i", 0.2925, 0, 0.2914], ["Pt", "2c", 0, 0, 0.5], ["Pt", "4i", 0.3535, 0, 0.9939], ["Ga", "4i", 0.1415, 0, 0.4291], ["Ga", "4i", 0.1512, 0, 0.8685], ["Ga", "4i", 0.3433, 0, 0.713], ["Ga", "4i", 0.4995, 0, 0.3234]], "relaxed_in": "r²SCAN", "starting_structure": "a calculated one from the Alexandria database"}, "ground_state": {"method": "r²SCAN", "program": "dft", "energy_above_hull_meV_per_atom": 28, "magnetic_order": "none"}, "notes_on_the_results": {"notes": ["By Löwdin's projections in the DFT code, Pt1's d orbitals hold 8.96 electrons, and dxy + dx²−y² − (dxz + dyz)/2 − dz² is −0.04, with z along the axis of Vzz; Pt2's d orbitals hold 8.97 electrons, and dxy + dx²−y² − (dxz + dyz)/2 − dz² is −0.04, with z along the axis of Vzz. These counts move charge from anions to cations, so they compare only between sites with like neighbours, and to about 0.03 electron. A positive imbalance makes Vzz more positive, but uneven p orbitals, which aren't counted, often outweigh it.", "The gradient at Pt1 and Pt2 is what is left of large parts that cancel.", "At Y1, Y2, Ga1, Ga2, Ga3 and Ga4, a coarser mesh of k-points may change the gradient by up to a quarter, or by 0.04 × 10²¹ V/m² where it is small.", "We haven't compared a gradient at Pt1 and Pt2 with measurement, so the known error doesn't cover it.", "Where the asymmetry is near 1, Vzz's sign and axis say little."]}, "run_times": {"this_property": ["r²SCAN single point with electric field gradients (14 atoms, 768 k-points): 28 s on 16 vCPUs (Intel Xeon).", "r²SCAN single point with electric field gradients on a coarser k-mesh as a check (14 atoms, 400 k-points): 71 s on 4 vCPUs (Intel Xeon).", "r²SCAN single point (14 atoms, 400 k-points): 28 s on 16 vCPUs (AMD EPYC).", "Together these used 20 vCPU-minutes."]}}